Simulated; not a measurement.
{"series": "Selective deposition: MoO₂(acac)₂ [bis(acetylacetonato)dioxomolybdenum], after each inhibitor, on two surfaces. The first is bare Mo(110), and the second is amorphous Al₂O₃ with 7.2 OH per nm²", "what_changes": "the inhibitor", "about": "These values are gathered from the members' own records, and the series may have further members that aren't given here. A pair of members is compared in the methods that have both. The methods disagree on it if two put it in opposite orders, each by more than any stated margin, and it's otherwise too close to tell if one is within that margin. Signs are counted likewise. A percentage is null where the mean size is within the margin. Agreement between methods doesn't show that they're right.", "quantities": [{"quantity": "the inhibitor's binding energy on the first clean surface less that on the second, in eV, which is negative where the first binds it more strongly", "methods_and_checks": ["Plane-wave PAW DFT, on periodic slabs. Learned potentials quenched any glass and proposed the poses and paths, and r²SCAN+rVV10 refined the lowest, so it gives the structures, bond lengths and charges. The other functionals' energies are single points on those structures, with hybrids only where the slab has a gap. A lower pose or path may exist, and only a few sorts of first reaction were searched. This method's transition states missed our check against measurements: r²SCAN+rVV10 put 18 of 19, mostly of small molecules on silicon and metals, lower against the gas than experiments do, and was off by 0.38 eV on average (76% of their mean size, or 3.7 decades in a rate at 250 °C), and rev-vdW-DF2 by 0.30 eV (59%). A second check judged r²SCAN+rVV10's mean errors by pass marks that we fixed beforehand. Its measurements are mostly of small molecules, and its desorptions mostly of weakly bound ones, near 200 K. The 55 free-energy barriers to desorption from metals were 22% off, mostly too high, which passes, but is no better than guessing one value for all (rev-vdW-DF2 was 30% off, mostly too low, and misses). Without Au and Ag r²SCAN+rVV10's error is 32%, which would miss. The 31 on bare oxides and graphite were 18% off, which passes (rev-vdW-DF2 was 29% off, and misses). The 20 prefactors of desorption were 1.5 decades off, mostly too high, which only just passes, but is no better than guessing one value for all. The 16 free-energy barriers to a first reaction on metals were 26% off, mostly too low, which misses (rev-vdW-DF2 was 26% off, mostly too low, and misses). The 14 free-energy barriers to a layer's decomposition on metals were 51% off, mostly too high, which misses, and is no better than guessing one value for all (rev-vdW-DF2 was 50% off, and misses). The worst was four times too high, in a perfect layer that left its fragments no free site, and 3 more layers gave no value. The 10 chances that a precursor reacts at a collision were 4.2 decades off, too high in 8, which misses, and is no better than guessing one value for all (rev-vdW-DF2 was 4.0 decades off, too high in 8, and misses). About half of those references are our estimates from the dose that saturates a face, whereas the calculation is for its best site. The 12 chances that H₂ or CH₄ reacts at a collision with a metal were 1.6 decades off, too high in 12, which passes (rev-vdW-DF2 was 1.0 decades off, too high in 10, and passes). The 43 full layers' densities were 27% off, which misses. On metals the outcome was right for 42 of 43 molecules that react on heating, and 18 of 27 that leave whole, which misses. Another 5 of its slowest cases hadn't ended. No rate was checked for a precursor of Mo, Ru or Hf, on a native oxide, or for any precursor on a layer. These are calculated steps on ideal slabs, and no forecast of whether or where a film grows, even where the methods agree. A rule that we built on such steps called 22 of 50 published cases of selective deposition rightly (44%), where always saying “no selectivity” gets 25."], "members": [{"member": "AcOH [acetic acid]", "note": "Its binding on Mo(110) has these doubts. The bound molecule has a bond far longer than in the gas (C–O, by 20%), so it's only loosely called whole. Its binding on Al₂O₃ has these doubts. One of the face's protons moved to, or well towards, another atom under the bound molecule. The binding includes that, and no barrier to it was searched for.", "r²SCAN+rVV10": -0.45, "rev-vdW-DF2": -0.37, "optB88-vdW": -0.3}, {"member": "Hacac [acetylacetone (enol)]", "r²SCAN+rVV10": -1.48, "rev-vdW-DF2": -1.27, "optB88-vdW": -0.91}, {"member": "SiMe₂(NMe₂)₂ [bis(dimethylamino)dimethylsilane]", "note": "Its binding on Mo(110) has these doubts. The bound molecule comes within 3.0 Å of its periodic image, so its energy includes that contact.", "r²SCAN+rVV10": -0.43, "rev-vdW-DF2": -0.29, "optB88-vdW": 0.1}, {"member": "SiMe₃(NMe₂) [(dimethylamino)trimethylsilane]", "r²SCAN+rVV10": -0.15, "rev-vdW-DF2": -0.06, "optB88-vdW": 0.13}, {"member": "aniline", "r²SCAN+rVV10": -2.02, "rev-vdW-DF2": -1.83, "optB88-vdW": -1.42}], "agreement": {"margin": 0.05, "all methods": {"on_each_member's_sign": {"agree": 3, "disagree": 2}, "on_each_pair's_order": {"agree": 8, "disagree": 0, "too_close_to_tell": 2}}, "rev-vdW-DF2 against r²SCAN+rVV10": {"on_each_member's_sign": {"agree": 5, "disagree": 0}, "on_each_pair's_order": {"agree": 9, "disagree": 0, "too_close_to_tell": 1}, "mean_difference": 0.142, "mean_absolute_difference_as_percent_of_the_mean_size": 15.7, "mean_absolute_difference_in_changes_between_members_as_percent_of_their_mean_size": 7.5}, "optB88-vdW against r²SCAN+rVV10": {"on_each_member's_sign": {"agree": 3, "disagree": 2}, "on_each_pair's_order": {"agree": 8, "disagree": 0, "too_close_to_tell": 2}, "mean_difference": 0.426, "mean_absolute_difference_as_percent_of_the_mean_size": 47.0, "mean_absolute_difference_in_changes_between_members_as_percent_of_their_mean_size": 24.8}}}]}